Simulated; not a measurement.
{"formula": "LiCaUF8", "space_group": "I-4", "property": "surface energy and band edges", "of": {"face": "(1 0 1)", "terminations": ["F, with Li at 0.48 Å beneath it as cut", "F, with F at 0.82 Å and F at 1.29 Å beneath it as cut"]}, "method": {"name": "r²SCAN+U (U = 1 eV on uranium) on a slab, with HSE06 for the band edges that are marked so", "program": "dft", "known_error": "Magnets with a gap are untested, and on ten faces of other crystals ionisation energies were on average 0.8 eV too low in r²SCAN and 0.4 eV off in HSE06, and up to 1.7 and 1.1 too low. No slab in those tests had a U."}, "notes": ["The slab was started in the crystal's magnetic order, and no other was tried at the face.", "The moments are sizes, for each element's outermost atoms, however deep those lie. Each is within a sphere whose radius is about 0.4 of its atom's shortest bond, so a change in that bond at the face changes the value by that alone.", "The cut breaks 3.2 Ca–F (2.29 Å), 3.2 Li–F (1.90 Å) and 3.2 U–F (2.22 Å) bonds per nm², for the two new faces together.", "The slab's two sides differ, so its energy and stress are their means, and any pair of numbers is in the order of the terminations.", "The slab is bare and stoichiometric. A learned potential (PET-OMat) chose its cut and starting positions, from which r²SCAN+U relaxed it, with its middle held. A reconstruction may have been missed.", "The remaining notes are on the crystal's structure and ground state.", "The ground state's moments on uranium are the spins alone, without the orbital moments that spin–orbit coupling brings. The real moments on uranium, and their order, may be quite different, or they may vanish.", "In our tests on UO₂, CeO₂ and CeF₃, the gap in r²SCAN+U was about 1 to 3 eV too narrow (against the measured gaps in Chen and Kaltsoyannis, J. Phys. Chem. C 126, 11426, 2022; Lukens et al., Chemical Science, 2023; and Itoh et al., Journal of Luminescence, 2009).", "With spin–orbit coupling a gap in r²SCAN+U is usually too narrow, so it needn't be nearer the real one than the gap without.", "r²SCAN+U can choose the wrong magnetic order, or give one to a crystal that really has none."], "caution": "Some of these results are doubtful; see the notes after them.", "values": {"mean_surface_energy_J_per_m2": 0.35, "ionisation_energy_eV": [8.24, 8.45], "electron_affinity_eV": [6.47, 6.68], "ionisation_energy_hse06_eV": [9.37, 9.59], "electron_affinity_hse06_eV": [5.89, 6.1], "mean_tensile_surface_stress_averaged_over_directions_N_per_m": -0.3, "outer_atoms_move_out_from_slab_middle_A": [{"F": -0.18}, {"F": 0.21}], "moment_within_spheres_of_topmost_atoms_μB": [{"U": 0.85}, {"U": 0.84}], "their_moment_within_spheres_in_the_crystal_μB": [{"U": 0.87}, {"U": 0.87}]}, "structure": {"cell": {"a": 5.246, "c": 10.842}, "sites": [["Li", "2a", 0, 0, 0], ["Ca", "2c", 0, 0.5, 0.25], ["U", "2b", 0, 0, 0.5], ["F", "8g", 0.1654, 0.2027, 0.6556], ["F", "8g", 0.1743, 0.722, 0.0738]], "relaxed_in": "r²SCAN+U (U = 1 eV on uranium)", "starting_structure": "a calculated one from the Materials Project", "slab": {"atoms": 55, "thickness_A": 23.6, "surface_cell": {"a": 5.25, "b": 6.57, "gamma": 113.5}}}, "ground_state": {"method": "r²SCAN+U", "program": "dft", "energy_above_hull_meV_per_atom": 56, "magnetic_order": "ferromagnetic", "kind_of_order_is_decided_in_this_method": false}, "notes_on_the_results": {"notes": ["Relaxing moves F atoms by up to 1.9 Å, so the values are of a face that has rearranged, and may no longer end as it was cut.", "In HSE06 the crystal and the slab may have their open shells in different states, so its band edges are less sure.", "The surface stress isn't converged with thickness: a thinner slab gives -0.1 N/m.", "In the slab's middle, the orbitals that have a U started from the crystal's own filling. Near its faces they went on from a thinner slab's, which had started from that too. The free atoms were slightly shaken. Some or all of the outer uranium ions ended in another filling than the crystal's. The outer ions' other fillings weren't searched, and one may lie lower.", "The values leave out spin–orbit coupling, which takes the crystal's gap from 1.77 to 1.57 eV, and can move both band edges.", "Another cut of this face gives 0.35 J/m², as the mean of its two sides.", "The remaining notes are on the crystal's structure and ground state.", "The magnetic order is undecided, since the lowest states are too close to rank with confidence."]}, "run_times": {"this_property": ["The learned potential PET-OMat, first guess at the structure, which DFT may not use (11 atoms): 12 s on 4 vCPUs (AMD EPYC).", "The learned potential PET-OMat, screening and relaxations of candidate slabs, 3 runs (at most 96 atoms): from 98 s (1 face) to 5.2 min (12 faces) on 16 vCPUs (Intel Xeon), summing to 8.8 min.", "r²SCAN+U single point, 3 runs (spin-polarised, cell with vacuum): from 13 min (55 atoms, 16 k-points) to 22 min (66 atoms, 12 k-points) on 32 vCPUs, summing to 49 min.", "r²SCAN+U single point, 3 runs (11 atoms, spin-polarised): from 41 s (112 k-points) to 54 s (96 k-points) on 4 vCPUs (AMD EPYC), summing to 2.4 min.", "r²SCAN+U single point, 17 runs (spin-polarised, cell with vacuum): from 23 s (33 atoms, 6 k-points) to 7.9 min (66 atoms, 12 k-points) on 16 vCPUs (AMD EPYC), summing to 45 min.", "r²SCAN+U relaxation in a fixed cell, 13 runs (spin-polarised): from 96 s (11 atoms, 96 k-points, 6 steps) to 42 min (66 atoms, 9 k-points, cell with vacuum, 13 steps) on 16 vCPUs (AMD EPYC), summing to 3.9 h.", "r²SCAN+U single point with band energies, 5 runs (spin-polarised, cell with vacuum): from 7.9 min (55 atoms, 16 k-points, bands at 29 k-points) to 11 min (66 atoms, 12 k-points, bands at 20 k-points) on 16 vCPUs (AMD EPYC), summing to 47 min.", "r²SCAN+U single point with band energies (11 atoms, 4×4×4 k-mesh, bands at 1 k-point, spin-polarised): 19 s on 4 vCPUs (AMD EPYC).", "HSE06 single point, 7 runs (spin-polarised): from 44 s (11 atoms, 4×4×4 k-mesh) to 42 min (44 atoms, 4 k-points, cell with vacuum) on 16 vCPUs, summing to 2.1 h.", "PBEsol+U single point, 2 runs (11 atoms, 16 k-points, spin-polarised): 4 to 5 s each on 4 vCPUs (Intel Xeon).", "PBEsol+U search for the lowest filling of the orbitals (11 atoms, 16 k-points, spin-polarised, light settings): 12 s on 4 vCPUs (Intel Xeon).", "r²SCAN+U single point, with its SCF unconverged (66 atoms, 12 k-points, spin-polarised, cell with vacuum): 15 min on 16 vCPUs (AMD EPYC).", "Together these used 154 vCPU-hours.", "These runs were for 5 cuts of its faces together."]}}